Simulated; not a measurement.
{"formula": "Ca2HgO2Br2", "space_group": "C2/m", "property": "refractive index and optical absorption", "method": {"name": "r²SCAN by independent particles, moved to HSE06's gap, without excitons, local fields, phonons or spin–orbit coupling", "program": "dft", "known_error": "In our tests on 54 crystals with direct gaps over 1.2 eV, it missed the refractive index measured below the gap by 3% on average, while Abbe numbers were about a quarter too high, and absorption near the edge was often only half the measured."}, "notes": ["If p, d or f levels of Hg form a band edge, spin–orbit coupling mixes them, which can shrink the spread between polarisations.", "Coordinates of k are in the reciprocal axes of the conventional cell.", "The remaining notes are on the crystal's structure and ground state.", "The gap in r²SCAN is typically 20 to 30% too narrow, by our tests."], "caution": "Some of these results are doubtful; see the notes after them.", "values": {"refractive_index_at_long_wavelengths": 1.96, "electronic_permittivity": 3.84, "refractive_index_at_589_nm": 2.01, "refractive_index_at_589_nm_by_polarisation": {"along b": 1.96, "at 51° from c": 1.98, "at 15° from a": 2.07}, "birefringence_at_long_wavelengths": 0.096, "birefringence_at_589_nm": 0.11, "abbe_number": 29, "onset_of_direct_absorption_at_1_per_μm_eV": 4.69, "onset_above_band_gap_eV": 0.47, "onset_of_direct_absorption_at_10_per_μm_eV": 5.12, "direct_absorption_at_589_nm_per_μm": 0, "efficiency_of_an_ideal_solar_cell_0.5_μm_thick_by_direct_absorption_percent": 0.0}, "structure": {"cell": {"a": 11.999, "b": 3.774, "c": 8.167, "beta": 126.68}, "sites": [["Ca", "4i", 0.1814, 0, 0.7756], ["Hg", "2a", 0, 0, 0], ["O", "4i", 0.1913, 0, 0.0687], ["Br", "4i", 0.4213, 0, 0.6176]], "relaxed_in": "r²SCAN", "starting_structure": "a calculated one from the Alexandria database"}, "ground_state": {"method": "r²SCAN", "program": "dft", "energy_above_hull_meV_per_atom": 0, "magnetic_order": "none"}, "notes_on_the_results": {"notes": ["Every transition is moved up by 0.75 eV, which makes the least direct gap 4.69 eV, as in HSE06. The band gap in HSE06 is 4.22 eV, and without phonons nothing is absorbed between the two.", "The transition across r²SCAN's least direct gap, at a point near k = (0.09, 0.03, −0.12), is allowed: its Kane energy 2|p|²/m is 1.36 eV, as a mean over polarisations. Another strong transition lies only 0.13 eV higher, and isn't counted.", "Some polarisation reaches 1 per μm at 4.69 eV, and at 4.83 eV all of them do, a spread of 0.14 eV. The first polarisation lies at 13° from a and the last at 55° from c, 85° apart.", "Up to 12 eV, the mean ε₂, smoothed by 0.1 eV, has peaks of 2.4 at 5.7 eV, 8.4 at 7.6 eV and 5.8 at 8.7 eV.", "Spin–orbit coupling, which is left out, narrows the least direct gap by 0.10 eV, and may move the onsets by as much.", "The onsets share the error of HSE06's gap. In our tests on crystals other than halides to which it gave 4 to 6 eV, HSE06 missed 14 measured band gaps by 0.4 eV on average, nearly always too narrow, and 28 edges of absorption by as much, either way."]}, "run_times": {"this_property": ["HSE06 single point with band energies (7 atoms, 45 k-points, bands at 7 k-points): 7 s on 16 vCPUs (AMD EPYC).", "r²SCAN single point with independent-particle optics (7 atoms, 120 k-points, 60-point k-mesh for the optics, 72 bands, k·p interpolation between the k-points): 56 s on 4 vCPUs (Intel Xeon).", "r²SCAN single point with independent-particle optics (7 atoms, 120 k-points, 1 k-point for the optics, 26 empty bands): 17 s on 4 vCPUs (Intel Xeon).", "Together these used 6.7 vCPU-minutes."]}}